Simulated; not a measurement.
{"formula": "Ti3PdPt2", "space_group": "Cmmm", "property": "Bader charges", "method": {"name": "r²SCAN, with Bader's analysis of the density", "program": "our DFT code", "known_error": "In our tests on over 100 crystals, our DFT code's and VASP's mean charges of an element differed by 0.01 e in the median, and by about 0.3 e at most, in perchlorates, where our DFT code's match a calculation with all the electrons."}, "notes": ["A Bader charge is not an oxidation state: in a salt it's usually smaller, and in an alloy it also counts how the atoms share the space.", "Our own script averages the atoms' charges, and gives any maximum of the density on a bond between two like atoms of a non-metal or metalloid to those atoms.", "Electrons between the atoms, as in an electride, count as an atom's unless the density has a maximum there.", "The values leave out spin–orbit coupling.", "The remaining notes are on the crystal's structure and ground state.", "r²SCAN can give a metal moments that are too large, or that the real one lacks, and can choose the wrong order."], "values": {"mean_charges_e": {"Ti": 1.37, "Pd": -1.04, "Pt": -1.53}, "mean_basin_volumes_Å3": {"Ti": 10.1, "Pd": 18.8, "Pt": 21.6}}, "structure": {"cell": {"a": 3.997, "b": 11.974, "c": 3.859}, "sites": [["Ti", "2a", 0, 0, 0], ["Ti", "4i", 0, 0.3323, 0], ["Pd", "2c", 0.5, 0, 0.5], ["Pt", "4j", 0, 0.1659, 0.5]], "relaxed_in": "r²SCAN", "starting_structure": "a calculated one from the Alexandria database"}, "ground_state": {"method": "r²SCAN", "program": "our DFT code", "energy_above_hull_meV_per_atom": 22, "magnetic_order": "antiferromagnetic"}, "run_times": {"this_property": ["Our DFT code, r²SCAN single point with Bader charges (12 atoms, 540 k-points, spin-polarised): 38 s on 16 vCPUs (Intel Xeon)."]}}